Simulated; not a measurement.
{"series": "Ions by the loss of O from W(O)X, in the gas", "what_changes": "the ligand X", "about": "These values are gathered from the members' own records, and the series may have further members that aren't given here. A pair of members is compared in the methods that have both. The methods disagree on it if two put it in opposite orders, each by more than any stated margin, and it's otherwise too close to tell if one is within that margin. Signs are counted likewise. A percentage is null where the mean size is within the margin. Agreement between methods doesn't show that they're right.", "quantities": [{"quantity": "the threshold at 0 K of dissociative attachment, with the electron on what is lost, in eV", "methods_and_checks": ["A threshold is the least energy that an electron has to bring for the parts at rest, with no barrier or resonance calculated, and a negative one means that the step gives out energy. Single points in PySCF, in a triple-zeta basis with diffuse functions (quadruple zeta for CCSD(T)), on ωB97X-D3(BJ) structures, with a shared spin–orbit shift and, unless the value is vertical, zero-point energy. A member may never have been made. Each ion has the lowest form that any start reached. Other isomers weren't searched for, and may lie lower. Thresholds of attachment aren't checked against measurements."], "members": [{"member": "e⁻ + W(O)H → WH + O⁻ (X = H)", "ωB97M-V": 5.63, "PBE0-D3(BJ)": 5.54, "r²SCAN-D4": 5.73, "B2GP-PLYP-D3(BJ)": 6.0, "CCSD(T)": 5.78}, {"member": "e⁻ + W(O)Me → WMe + O⁻ (X = Me)", "ωB97M-V": 5.8, "PBE0-D3(BJ)": 5.71, "r²SCAN-D4": 5.89, "B2GP-PLYP-D3(BJ)": 6.14, "CCSD(T)": 5.95}, {"member": "e⁻ + WOF → WF + O⁻ (X = F)", "ωB97M-V": 6.16, "PBE0-D3(BJ)": 6.17, "r²SCAN-D4": 6.34, "B2GP-PLYP-D3(BJ)": 6.58, "CCSD(T)": 6.4}, {"member": "e⁻ + WOCl → WCl + O⁻ (X = Cl)", "ωB97M-V": 5.98, "PBE0-D3(BJ)": 5.97, "r²SCAN-D4": 6.17, "B2GP-PLYP-D3(BJ)": 6.4, "CCSD(T)": 6.23}, {"member": "e⁻ + WOBr → WBr + O⁻ (X = Br)", "ωB97M-V": 5.96, "PBE0-D3(BJ)": 5.95, "r²SCAN-D4": 6.15, "B2GP-PLYP-D3(BJ)": 6.38, "CCSD(T)": 6.2}, {"member": "e⁻ + WOI → WI + O⁻ (X = I)", "ωB97M-V": 5.91, "PBE0-D3(BJ)": 5.9, "r²SCAN-D4": 6.1, "B2GP-PLYP-D3(BJ)": 6.33, "CCSD(T)": 6.15}, {"member": "e⁻ + WO(NH2) → W(NH2) + O⁻ (X = NH2, amido)", "note": "The methods disagree on the spin of W(NH2): the sextet is lower in PBE0-D3(BJ) and r²SCAN-D4, by up to 0.19 eV. The relaxed W(NH2) is taken as the quartet in every method.", "ωB97M-V": 5.72, "PBE0-D3(BJ)": 6.07, "r²SCAN-D4": 6.38, "B2GP-PLYP-D3(BJ)": 6.17, "CCSD(T)": 5.97}, {"member": "e⁻ + WO(NMe2) → W(NMe2) + O⁻ (X = NMe2, dimethylamido)", "ωB97M-V": 5.67, "PBE0-D3(BJ)": 6.01, "r²SCAN-D4": 6.3, "B2GP-PLYP-D3(BJ)": 6.09, "CCSD(T)": 5.89}, {"member": "e⁻ + WO(OH) → W(OH) + O⁻ (X = OH, hydroxo)", "note": "The methods disagree on the spin of W(OH): the sextet is lower in PBE0-D3(BJ) and r²SCAN-D4, by up to 0.45 eV. The relaxed W(OH) is taken as the quartet in every method.", "ωB97M-V": 5.96, "PBE0-D3(BJ)": 6.35, "r²SCAN-D4": 6.66, "B2GP-PLYP-D3(BJ)": 6.44, "CCSD(T)": 6.27}, {"member": "e⁻ + WO(OMe) → W(OMe) + O⁻ (X = OMe, methoxo)", "note": "The methods disagree on the spin of W(OMe): the sextet is lower in PBE0-D3(BJ) and r²SCAN-D4, by up to 0.33 eV. The relaxed W(OMe) is taken as the quartet in every method.", "ωB97M-V": 6.0, "PBE0-D3(BJ)": 6.39, "r²SCAN-D4": 6.66, "B2GP-PLYP-D3(BJ)": 6.46, "CCSD(T)": 6.29}], "agreement": {"margin": 0.05, "all methods": {"on_each_member's_sign": {"agree": 10, "disagree": 0}, "on_each_pair's_order": {"agree": 23, "disagree": 10, "too_close_to_tell": 12}}, "PBE0-D3(BJ) against ωB97M-V": {"on_each_member's_sign": {"agree": 10, "disagree": 0}, "on_each_pair's_order": {"agree": 25, "disagree": 9, "too_close_to_tell": 11}, "mean_difference": 0.127, "mean_absolute_difference_as_percent_of_the_mean_size": 2.9, "mean_absolute_difference_in_changes_between_members_as_percent_of_their_mean_size": 118.4}, "r²SCAN-D4 against ωB97M-V": {"on_each_member's_sign": {"agree": 10, "disagree": 0}, "on_each_pair's_order": {"agree": 23, "disagree": 10, "too_close_to_tell": 12}, "mean_difference": 0.359, "mean_absolute_difference_as_percent_of_the_mean_size": 6.1, "mean_absolute_difference_in_changes_between_members_as_percent_of_their_mean_size": 147.4}, "B2GP-PLYP-D3(BJ) against ωB97M-V": {"on_each_member's_sign": {"agree": 10, "disagree": 0}, "on_each_pair's_order": {"agree": 33, "disagree": 0, "too_close_to_tell": 12}, "mean_difference": 0.42, "mean_absolute_difference_as_percent_of_the_mean_size": 7.1, "mean_absolute_difference_in_changes_between_members_as_percent_of_their_mean_size": 22.9}, "CCSD(T) against ωB97M-V": {"on_each_member's_sign": {"agree": 10, "disagree": 0}, "on_each_pair's_order": {"agree": 34, "disagree": 0, "too_close_to_tell": 11}, "mean_difference": 0.234, "mean_absolute_difference_as_percent_of_the_mean_size": 4.0, "mean_absolute_difference_in_changes_between_members_as_percent_of_their_mean_size": 29.2}}}, {"quantity": "the threshold at 0 K of dissociative ionisation, in eV", "methods_and_checks": ["A threshold is the least energy that an electron has to bring for the parts at rest, with no barrier or resonance calculated, and a negative one means that the step gives out energy. Single points in PySCF, in a triple-zeta basis with diffuse functions (quadruple zeta for CCSD(T)), on ωB97X-D3(BJ) structures, with a shared spin–orbit shift and, unless the value is vertical, zero-point energy. A member may never have been made. Each ion has the lowest form that any start reached. Other isomers weren't searched for, and may lie lower. The check that follows covers only the members that are marked as within it. On 16 measured thresholds of dissociative ionisation (of halomethanes, three hydrides and three carbonyls), ωB97M-V is off by a mean of 0.25 eV (2.1%), which passes the limit of 3% that was set beforehand, as do its trends."], "members": [{"member": "e⁻ + W(O)H → WH⁺ + O + 2 e⁻ (X = H)", "note": "CCSD(T) is unsure, since its triples move it by 0.65 eV for this value.", "ωB97M-V": 15.02, "PBE0-D3(BJ)": 15.03, "r²SCAN-D4": 15.43, "B2GP-PLYP-D3(BJ)": 15.27, "CCSD(T)": 15.16}, {"member": "e⁻ + W(O)Me → WMe⁺ + O + 2 e⁻ (X = Me)", "ωB97M-V": 14.56, "PBE0-D3(BJ)": 14.46, "r²SCAN-D4": 14.78, "B2GP-PLYP-D3(BJ)": 14.76, "CCSD(T)": 14.68}, {"member": "e⁻ + WOF → WF⁺ + O + 2 e⁻ (X = F)", "ωB97M-V": 15.6, "PBE0-D3(BJ)": 15.62, "r²SCAN-D4": 15.92, "B2GP-PLYP-D3(BJ)": 15.89, "CCSD(T)": 15.8}, {"member": "e⁻ + WOCl → WCl⁺ + O + 2 e⁻ (X = Cl)", "ωB97M-V": 15.36, "PBE0-D3(BJ)": 15.31, "r²SCAN-D4": 15.64, "B2GP-PLYP-D3(BJ)": 15.62, "CCSD(T)": 15.53}, {"member": "e⁻ + WOBr → WBr⁺ + O + 2 e⁻ (X = Br)", "ωB97M-V": 15.24, "PBE0-D3(BJ)": 15.16, "r²SCAN-D4": 15.49, "B2GP-PLYP-D3(BJ)": 15.47, "CCSD(T)": 15.39}, {"member": "e⁻ + WOI → WI⁺ + O + 2 e⁻ (X = I)", "ωB97M-V": 15.02, "PBE0-D3(BJ)": 14.89, "r²SCAN-D4": 15.22, "B2GP-PLYP-D3(BJ)": 15.2, "CCSD(T)": 15.09}, {"member": "e⁻ + WO(NH2) → W(NH2)⁺ + O + 2 e⁻ (X = NH2, amido)", "ωB97M-V": 14.16, "PBE0-D3(BJ)": 14.04, "r²SCAN-D4": 14.35, "B2GP-PLYP-D3(BJ)": 14.37, "CCSD(T)": 14.26}, {"member": "e⁻ + WO(NMe2) → W(NMe2)⁺ + O + 2 e⁻ (X = NMe2, dimethylamido)", "ωB97M-V": 13.69, "PBE0-D3(BJ)": 13.51, "r²SCAN-D4": 13.8, "B2GP-PLYP-D3(BJ)": 13.87, "CCSD(T)": 13.76}, {"member": "e⁻ + WO(OH) → W(OH)⁺ + O + 2 e⁻ (X = OH, hydroxo)", "ωB97M-V": 14.93, "PBE0-D3(BJ)": 14.87, "r²SCAN-D4": 15.18, "B2GP-PLYP-D3(BJ)": 15.17, "CCSD(T)": 15.09}, {"member": "e⁻ + WO(OMe) → W(OMe)⁺ + O + 2 e⁻ (X = OMe, methoxo)", "ωB97M-V": 14.66, "PBE0-D3(BJ)": 14.57, "r²SCAN-D4": 14.83, "B2GP-PLYP-D3(BJ)": 14.84, "CCSD(T)": 14.79}], "agreement": {"margin": 0.05, "all methods": {"on_each_member's_sign": {"agree": 10, "disagree": 0}, "on_each_pair's_order": {"agree": 42, "disagree": 0, "too_close_to_tell": 3}}, "PBE0-D3(BJ) against ωB97M-V": {"on_each_member's_sign": {"agree": 10, "disagree": 0}, "on_each_pair's_order": {"agree": 43, "disagree": 0, "too_close_to_tell": 2}, "mean_difference": -0.078, "mean_absolute_difference_as_percent_of_the_mean_size": 0.6, "mean_absolute_difference_in_changes_between_members_as_percent_of_their_mean_size": 10.8}, "r²SCAN-D4 against ωB97M-V": {"on_each_member's_sign": {"agree": 10, "disagree": 0}, "on_each_pair's_order": {"agree": 42, "disagree": 0, "too_close_to_tell": 3}, "mean_difference": 0.24, "mean_absolute_difference_as_percent_of_the_mean_size": 1.6, "mean_absolute_difference_in_changes_between_members_as_percent_of_their_mean_size": 14.5}, "B2GP-PLYP-D3(BJ) against ωB97M-V": {"on_each_member's_sign": {"agree": 10, "disagree": 0}, "on_each_pair's_order": {"agree": 43, "disagree": 0, "too_close_to_tell": 2}, "mean_difference": 0.222, "mean_absolute_difference_as_percent_of_the_mean_size": 1.5, "mean_absolute_difference_in_changes_between_members_as_percent_of_their_mean_size": 6.8}, "CCSD(T) against ωB97M-V": {"on_each_member's_sign": {"agree": 10, "disagree": 0}, "on_each_pair's_order": {"agree": 43, "disagree": 0, "too_close_to_tell": 2}, "mean_difference": 0.131, "mean_absolute_difference_as_percent_of_the_mean_size": 0.9, "mean_absolute_difference_in_changes_between_members_as_percent_of_their_mean_size": 7.5}}}, {"quantity": "the threshold at 0 K of dissociative attachment, with the electron on what remains, in eV", "methods_and_checks": ["A threshold is the least energy that an electron has to bring for the parts at rest, with no barrier or resonance calculated, and a negative one means that the step gives out energy. Single points in PySCF, in a triple-zeta basis with diffuse functions (quadruple zeta for CCSD(T)), on ωB97X-D3(BJ) structures, with a shared spin–orbit shift and, unless the value is vertical, zero-point energy. A member may never have been made. Each ion has the lowest form that any start reached. Other isomers weren't searched for, and may lie lower. Thresholds of attachment aren't checked against measurements."], "members": [{"member": "e⁻ + W(O)H → WH⁻ + O (X = H)", "note": "In the reference determinant of B2GP-PLYP-D3(BJ), WH⁻ is a mixture of spins (⟨S²⟩ is 6.48, against 6.00 for a pure quintet), which makes B2GP-PLYP-D3(BJ) less sure.", "ωB97M-V": 6.12, "PBE0-D3(BJ)": 6.17, "r²SCAN-D4": 6.47, "B2GP-PLYP-D3(BJ)": 6.53, "CCSD(T)": 6.16}, {"member": "e⁻ + W(O)Me → WMe⁻ + O (X = Me)", "ωB97M-V": 6.35, "PBE0-D3(BJ)": 6.45, "r²SCAN-D4": 6.77, "B2GP-PLYP-D3(BJ)": 6.74, "CCSD(T)": 6.4}, {"member": "e⁻ + WOF → WF⁻ + O (X = F)", "ωB97M-V": 6.27, "PBE0-D3(BJ)": 6.5, "r²SCAN-D4": 6.86, "B2GP-PLYP-D3(BJ)": 6.71, "CCSD(T)": 6.45}, {"member": "e⁻ + WOCl → WCl⁻ + O (X = Cl)", "ωB97M-V": 5.77, "PBE0-D3(BJ)": 5.99, "r²SCAN-D4": 6.37, "B2GP-PLYP-D3(BJ)": 6.23, "CCSD(T)": 5.95}, {"member": "e⁻ + WOBr → WBr⁻ + O (X = Br)", "note": "The methods disagree on the spin of WBr⁻: the septet is lower in r²SCAN-D4, by up to 0.07 eV. The relaxed WBr⁻ is taken as the quintet in every method.", "ωB97M-V": 5.69, "PBE0-D3(BJ)": 5.92, "r²SCAN-D4": 6.3, "B2GP-PLYP-D3(BJ)": 6.16, "CCSD(T)": 5.87}, {"member": "e⁻ + WOI → WI⁻ + O (X = I)", "note": "The methods disagree on the spin of WI⁻: the septet is lower in PBE0-D3(BJ) and r²SCAN-D4, by up to 0.22 eV. The relaxed WI⁻ is taken as the quintet in every method.", "ωB97M-V": 5.57, "PBE0-D3(BJ)": 5.8, "r²SCAN-D4": 6.18, "B2GP-PLYP-D3(BJ)": 6.07, "CCSD(T)": 5.77}, {"member": "e⁻ + WO(NH2) → W(NH2)⁻ + O (X = NH2, amido)", "ωB97M-V": 6.66, "PBE0-D3(BJ)": 6.83, "r²SCAN-D4": 7.18, "B2GP-PLYP-D3(BJ)": 7.08, "CCSD(T)": 6.77}, {"member": "e⁻ + WO(NMe2) → W(NMe2)⁻ + O (X = NMe2, dimethylamido)", "ωB97M-V": 6.72, "PBE0-D3(BJ)": 6.92, "r²SCAN-D4": 7.28, "B2GP-PLYP-D3(BJ)": 7.19, "CCSD(T)": 6.87}, {"member": "e⁻ + WO(OH) → W(OH)⁻ + O (X = OH, hydroxo)", "ωB97M-V": 6.6, "PBE0-D3(BJ)": 6.79, "r²SCAN-D4": 7.13, "B2GP-PLYP-D3(BJ)": 7.03, "CCSD(T)": 6.74}, {"member": "e⁻ + WO(OMe) → W(OMe)⁻ + O (X = OMe, methoxo)", "ωB97M-V": 6.73, "PBE0-D3(BJ)": 6.93, "r²SCAN-D4": 7.26, "B2GP-PLYP-D3(BJ)": 7.19, "CCSD(T)": 6.88}], "agreement": {"margin": 0.05, "all methods": {"on_each_member's_sign": {"agree": 10, "disagree": 0}, "on_each_pair's_order": {"agree": 42, "disagree": 1, "too_close_to_tell": 2}}, "PBE0-D3(BJ) against ωB97M-V": {"on_each_member's_sign": {"agree": 10, "disagree": 0}, "on_each_pair's_order": {"agree": 42, "disagree": 0, "too_close_to_tell": 3}, "mean_difference": 0.182, "mean_absolute_difference_as_percent_of_the_mean_size": 2.9, "mean_absolute_difference_in_changes_between_members_as_percent_of_their_mean_size": 12.4}, "r²SCAN-D4 against ωB97M-V": {"on_each_member's_sign": {"agree": 10, "disagree": 0}, "on_each_pair's_order": {"agree": 42, "disagree": 1, "too_close_to_tell": 2}, "mean_difference": 0.532, "mean_absolute_difference_as_percent_of_the_mean_size": 8.5, "mean_absolute_difference_in_changes_between_members_as_percent_of_their_mean_size": 18.1}, "B2GP-PLYP-D3(BJ) against ωB97M-V": {"on_each_member's_sign": {"agree": 10, "disagree": 0}, "on_each_pair's_order": {"agree": 42, "disagree": 0, "too_close_to_tell": 3}, "mean_difference": 0.445, "mean_absolute_difference_as_percent_of_the_mean_size": 7.1, "mean_absolute_difference_in_changes_between_members_as_percent_of_their_mean_size": 7.5}, "CCSD(T) against ωB97M-V": {"on_each_member's_sign": {"agree": 10, "disagree": 0}, "on_each_pair's_order": {"agree": 42, "disagree": 0, "too_close_to_tell": 3}, "mean_difference": 0.138, "mean_absolute_difference_as_percent_of_the_mean_size": 2.2, "mean_absolute_difference_in_changes_between_members_as_percent_of_their_mean_size": 11.9}}}]}